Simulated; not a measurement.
{"formula": "ZrTi2H4", "space_group": "Fd-3m", "property": "Bader charges", "method": {"name": "r²SCAN, with Bader's analysis of the density", "program": "our DFT code", "known_error": "In our tests on over 100 crystals, our DFT code's and VASP's mean charges of an element differed by 0.01 e in the median, and by about 0.3 e at most, in perchlorates, where our DFT code's match a calculation with all the electrons."}, "notes": ["A Bader charge is not an oxidation state: in a salt it's usually smaller, and in an alloy it also counts how the atoms share the space.", "Our own script averages the atoms' charges, and gives any maximum of the density on a bond between two like atoms of a non-metal or metalloid to those atoms.", "Electrons between the atoms, as in an electride, count as an atom's unless the density has a maximum there."], "caution": "The crystal's structure or ground state is in some doubt; see the notes after the results.", "structure": {"origin_choice": 2, "cell": {"a": 8.125}, "sites": [["Zr", "8a", 0.125, 0.125, 0.125], ["Ti", "16d", 0.5, 0.5, 0.5], ["H", "32e", 0.2696, 0.2696, 0.2696]], "relaxed_in": "r²SCAN", "starting_structure": "a calculated one from the Materials Project"}, "values": {"mean_charges_e": {"Zr": 1.27, "Ti": 1.19, "H": -0.91}, "mean_basin_volumes_Å3": {"Zr": 17.7, "Ti": 11.2, "H": 6.8}}, "ground_state": {"method": "r²SCAN", "program": "our DFT code", "energy_above_hull_meV_per_atom": 0, "magnetic_order": "none"}, "notes_on_the_results": {"notes": ["The remaining notes are on the crystal's structure and ground state.", "The ground state's bands, in r²SCAN, touch or overlap only slightly, and that functional can close a real gap."]}, "run_times": {"this_property": ["Our DFT code, r²SCAN single point with Bader charges (14 atoms, 7×7×7 k-mesh): 13 s on 4 vCPUs (AMD EPYC)."]}}